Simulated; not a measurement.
{"formula": "CaHfGeO5", "space_group": "C2/c", "property": "orbital make-up of the electronic states", "method": {"name": "r²SCAN, with Löwdin's projections of the states", "program": "our DFT code", "known_error": "In our tests on 61 crystals, our DFT code and VASP agreed within 0.05 eV on a centre and 1 point on a share nine times in ten, but another choice of orbitals often changes a share by 10 to 60% of itself, and typically moves a centre by 0.1 eV, or by 0.3 for an early metal's d and 0.7 for a metal's p."}, "notes": ["Our DFT code projects the states on free atoms' orbitals, made orthogonal by Löwdin's method, and our own script averages over energy, so counts and shares are approximate.", "A shell's centre is the mean energy of the middle 80% of its filled states, over all its element's atoms, and its marks are the means around their 10% and 90% points. Its count includes its share of the bonds, so a formally empty shell has one too.", "What a shell has below the lowest energy that is counted, as in the 2s bands of N, O and F, is left out, so its count can be short.", "Energies are from the valence-band top, and states are counted down to −12 eV, or −17 for Ge 4s. A shell may have gaps between its marks, so its centre is a mean and needn't be a level. Weight in a distant band can pull a mark far out, and the centre too.", "The shares of the highest filled and the lowest empty state are means over any states that are degenerate with them. Those within 0.3 eV can differ, since a flatter band nearby can outweigh that state.", "The empty d shell of Ca is projected on for the shares, and not for the counts.", "The d shell of Ca is wide enough to take in part of the neighbours' states, so its weight in the filled states can be too high.", "These states are calculated without spin–orbit coupling, which would split Hf 5d.", "The remaining notes are on the crystal's structure and ground state.", "The gap in r²SCAN is typically 20 to 30% too narrow, by our tests."], "caution": "Some of these results are doubtful; see the notes after them.", "values": {"filled_shells": {"Hf 5d": {"electrons_per_atom": 1.7, "centre_eV": -2.89, "lower_mark_eV": -4.8, "upper_mark_eV": -1.2}, "Ge 4s": {"electrons_per_atom": 0.5, "centre_eV": -6.79, "lower_mark_eV": -7.1, "upper_mark_eV": -6.1}, "Ge 4p": {"electrons_per_atom": 1.0, "centre_eV": -3.96, "lower_mark_eV": -4.6, "upper_mark_eV": -2.4}, "O 2p": {"electrons_per_atom": 5.1, "centre_eV": -2.05, "lower_mark_eV": -4.6, "upper_mark_eV": -0.5}}, "shares_within_0.3_eV_of_the_valence_band_top_percent": {"O 2p": 94, "Hf 5d": 2, "Ca 3d": 1, "the rest": 3}, "shares_within_0.3_eV_of_the_conduction_band_bottom_percent": {"Ge 4s": 21, "Hf 5d": 11, "O 2p": 9, "Ca 3d": 3, "Ge 4p": 1, "the rest": 54}, "shares_of_the_highest_filled_state_percent": {"O 2p": 95, "the rest": 4}, "shares_of_the_lowest_empty_state_percent": {"Ge 4s": 21, "Hf 5d": 11, "O 2p": 7, "Ca 3d": 3, "the rest": 59}}, "structure": {"cell": {"a": 6.829, "b": 9.104, "c": 7.44, "beta": 113.41}, "sites": [["Ca", "4e", 0, 0.3295, 0.25], ["Hf", "4a", 0, 0, 0], ["Ge", "4e", 0, 0.6788, 0.25], ["O", "4e", 0, 0.0838, 0.25], ["O", "8f", 0.1112, 0.2104, 0.6212], ["O", "8f", 0.1796, 0.4425, 0.9179]], "relaxed_in": "r²SCAN", "starting_structure": "a calculated one from the Alexandria database"}, "ground_state": {"method": "r²SCAN", "program": "our DFT code", "energy_above_hull_meV_per_atom": 0, "magnetic_order": "none"}, "notes_on_the_results": {"notes": ["The rest of the states lies in shells that aren't named, such as most elements' outer s, or in no orbital, as between the atoms. At the conduction-band bottom it is so large that the named shells are a poor description. Most metals' empty p shells aren't projected on, so their neighbours' counts and shares take in part of that weight."]}, "run_times": {"this_property": ["Our DFT code, r²SCAN single point with density of states, 2 runs (16 atoms, 100 k-points, 968-point k-mesh for the density of states): 31 to 35 s each on 16 vCPUs (AMD EPYC).", "Of these, the runs added for the analysis of the shells (methods run: r²SCAN) used 9.3 vCPU-minutes.", "Of these, the runs added for the analysis of the band edges (methods run: r²SCAN) used 8.3 vCPU-minutes.", "A calculation may also rest on runs that weren't added for it."]}}